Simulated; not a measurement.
{"formula": "Al5C3N", "space_group": "P6_3/mmc", "property": "point defect", "of": {"defect": "C on N's site"}, "method": {"name": "r²SCAN supercell at one k-point, searched from several starting structures in PBEsol, relaxed in VASP, given its energies by single points in our DFT code, corrected for its size, and set against HSE06's band edges", "program": "VASP 6.6.1 for the supercells' structures, with our DFT code for their energies, our DFT code for the band edges and the permittivity, and pydefect 0.10.1 for the correction", "known_error": "This sort of defect wasn't checked systematically, but donors' levels deeper than 0.1 eV were 0.4 eV from measured ones on average, and anion vacancies' 0.6 eV, and localised holes were up to 0.8 eV too deep; formation energies were 0.5 eV off for Schottky and Frenkel pairs, nearly all in halides, and a like calculation of neutral oxygen vacancies was 0.8 eV off. All those tests but the oxygen vacancies' had VASP's energies for the supercells, and not our DFT code's. The cells weren't relaxed again in our DFT code, which would usually change the energies only slightly."}, "notes": ["Charges from +1 to −1 were calculated, in a supercell of 126 atoms whose images lie 8.8 Å apart. There, at one mean-value k-point, away from Γ, VASP relaxed six defect structures with PBEsol, and then, with r²SCAN, the best at each charge that the defect held. A relaxation stops, often at its first step in the second functional, once it is predicted to gain under 4 meV more in the first or 8 meV in the second, and that gain is counted. One that runs out of steps may have up to 50 meV left. The size correction (after Kumagai and Oba) uses a static permittivity of 14 to 25 by axis.", "Aligned by the mean electrostatic potential, HSE06's valence-band top lies 0.53 eV below r²SCAN's, and its conduction-band bottom 0.05 eV below r²SCAN's, whose gap is 1.84 eV with the supercell's settings. Unless it is said below, a deep level stays put while those edges move, so its depth changes by that edge's shift.", "Only the nearest neighbours are listed, so longer bonds may be left out.", "The remaining notes are on the crystal's structure and ground state.", "A measured crystal that otherwise matches it is reported with a distortion to a lower symmetry, which the calculated one lacks.", "The gap in r²SCAN is typically 20 to 30% too narrow, by our tests."], "caution": "Some of these results are doubtful; see the notes after them.", "structure": {"cell": {"a": 3.328, "c": 20.806}, "sites": [["Al", "2c", "1/3", "2/3", 0.25], ["Al", "4e", 0, 0, 0.1541], ["Al", "4f", "1/3", "2/3", 0.0479], ["C", "2a", 0, 0, 0], ["C", "4f", "1/3", "2/3", 0.14], ["N", "2b", 0, 0, 0.25]], "relaxed_in": "r²SCAN", "starting_structure": "a measured one from the Crystallography Open Database"}, "values": {"host_band_gap_eV": 2.32, "stable_charges": [0, -1], "further_charges_may_be_stable": true, "transition_levels": [{"charges": "0/-1", "above_valence_band_eV": 0.4, "below_conduction_band_eV": 1.92, "kind": "hole localised at the defect"}], "formation_energy_with_fermi_level_at_valence_band_top_eV": {"0": 1.45, "-1": 1.84}, "formation_energy_with_fermi_level_in_mid_gap_eV": 0.69, "growth_for_these_energies": {"favours_the_defect": "most", "chemical_potentials_from_elements_at_0_K_eV": {"C": 0.0, "N": -2.88}, "in_equilibrium_with": ["the phases into which the crystal would decompose, in its place", "elemental C", "solid Al₄C₃ from the Materials Project"]}, "opposite_growth": {"chemical_potentials_from_elements_at_0_K_eV": {"C": -0.51, "N": -3.26}, "in_equilibrium_with": ["the phases into which the crystal would decompose, in its place", "elemental Al", "solid AlN from the Materials Project"], "adds_to_formation_energy_eV": 0.13}, "unpaired_electrons": {"0": 1, "-1": 0}}, "ground_state": {"method": "r²SCAN", "program": "our DFT code", "energy_above_hull_meV_per_atom": 47, "magnetic_order": "none"}, "notes_on_the_results": {"notes": ["The formation energies and levels are from single points in our DFT code with r²SCAN, at the same k-point, on the structures that VASP relaxed: the perfect cell's and the defect's at charges of +1, 0 and −1, and also as the trapped hole distorts it. The elements' energies are our DFT code's too, as the chemical potentials are. The structures, the spins, the orbitals that decide which states count and the relaxation that follows a capture are VASP's. So are r²SCAN's own gap and band edges above.", "At the level (0/−1) the hole is localised on a single C (one with 5 Al neighbours). Its energy is taken from the orbital that it empties, in the distorted cell with that orbital filled, since r²SCAN would spread it out, and moves with the valence-band top from r²SCAN to HSE06. In our tests holes that spread this far over their neighbours came out 0.2 to 0.3 eV too deep in a cell of the usual size. It isn't known whether the defect can turn positive, since no starting structure put a second hole into the first one's distortion.", "At a charge of −1, it has 5 Al at 1.92 to 1.98 Å, where N had 5 Al at 1.92 to 2.00 Å. At a charge of 0 the defect has the localised hole. 32% of its orbital is on one C, with 18% in all on two more C nearby. The first C's 5 bonds to Al, of 1.92 to 1.98 Å, lengthen by between 0.01 and 0.07 Å.", "These energies put the crystal 47 meV per atom above its competing phases of other formulas, so it is taken as level with them, which narrows the chemical potentials' range or fixes them.", "The following capture's numbers are only for information, and aren't settled, since the carrier is loosely trapped, and in GaN such a one's emission came out 0.8 eV too low. At a charge of 0 the defect can capture an electron from the conduction-band bottom, which frees 1.92 eV. The atoms then move, by 0.8 amu^½ Å in mass-weighted distance, and give 0.28 eV to phonons, so the emission peaks at 1.64 eV. Of that relaxation, 0.04 eV is the correction for the cell's size, mostly for the ions' polarisation beyond it. The motion and its forces are only those within the cell. By the forces that set off that motion, the phonons' mean energy is 80 meV, and so the Huang–Rhys factor is 3.5. That makes the band 0.35 eV wide at half its height in the cold, and 0.37 eV at 300 K. The two states' parabolas cross 2.4 eV up, which is the classical barrier to capture without light. Any error in HSE06's gap passes into these energies.", "Whether the perfect crystal traps a hole as deeply isn't known.", "N₂ is taken as no richer than at 1000 K and 1 bar, and all else is at 0 K. With the Fermi level less than 0.47 eV below the conduction-band bottom its energy is below zero, so it would form until it had pushed the Fermi level back.", "The remaining notes are on the crystal's structure and ground state.", "The crystal's relaxation began in space group P6_3mc with 18 atoms in the primitive cell, and ended within 0.03 Å of the higher symmetry of space group P6_3/mmc."]}, "run_times": {"this_property": ["Our DFT code, r²SCAN single point, 6 runs: from 6 s (18 atoms, 98 k-points) to 93 s (126 atoms, 1 k-point, spin-polarised) on 4 vCPUs, summing to 5.0 min.", "Our DFT code, HSE06 single point with band energies (18 atoms, 98 k-points, bands at 1 k-point): 44 s on 16 vCPUs (AMD EPYC).", "Our DFT code, r²SCAN single point with band energies, 2 runs (18 atoms, 162 k-points): 10 s (bands at 4 k-points) and 10 s (bands at 17 k-points) on 4 vCPUs.", "Our DFT code, r²SCAN DFPT Γ-point phonons, permittivity and Born charges with their ground state (18 atoms, 128 k-points, further k-points of its own for the field's response): 25 s on 16 vCPUs (AMD EPYC).", "pydefect, finite-size charge corrections, 12 runs: 2 to 6 s each on 4 vCPUs, summing to 34 s.", "Its runs, timed or not, include those on the perfect crystal, and any on an element, but not those behind its hull of competing phases."]}}